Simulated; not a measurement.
{"formula": "HgCd4Se5", "space_group": "P3m1", "property": "band gap", "method": {"name": "HSE06, without phonons or spin–orbit coupling, but for the values that name the coupling", "program": "dft"}, "notes": ["The change that spin–orbit coupling makes to the gap is from HSE06 made self-consistent with it.", "In our tests on 16 gaps under 4 eV, HSE06 with the coupling was 0.2 eV narrower than measured on average, and it can be 1 eV narrower in an ionic crystal."], "caution": "The crystal's structure or ground state is in some doubt; see the notes after the results.", "values": {"band_gap_eV": 0.94, "gap_type": "direct", "valence_top_at": "Γ", "conduction_bottom_at": "Γ", "least_direct_gap_eV": 0.94, "band_gap_with_spin_orbit_eV": 0.82, "least_direct_gap_with_spin_orbit_eV": 0.82}, "structure": {"cell": {"a": 4.322, "c": 35.27}, "sites": [["Hg", "1a", 0, 0, 0], ["Hg", "1a", 0, 0, 0.2008], ["Cd", "1a", 0, 0, 0.4006], ["Cd", "1a", 0, 0, 0.6], ["Cd", "1a", 0, 0, 0.7995], ["Cd", "1b", "1/3", "2/3", 0.0998], ["Cd", "1b", "1/3", "2/3", 0.3008], ["Cd", "1b", "1/3", "2/3", 0.5003], ["Cd", "1b", "1/3", "2/3", 0.6997], ["Cd", "1b", "1/3", "2/3", 0.8991], ["Se", "1a", 0, 0, 0.0755], ["Se", "1a", 0, 0, 0.2763], ["Se", "1a", 0, 0, 0.4756], ["Se", "1a", 0, 0, 0.6751], ["Se", "1a", 0, 0, 0.8745], ["Se", "1b", "1/3", "2/3", 0.175], ["Se", "1b", "1/3", "2/3", 0.3759], ["Se", "1b", "1/3", "2/3", 0.5753], ["Se", "1b", "1/3", "2/3", 0.7748], ["Se", "1b", "1/3", "2/3", 0.9742]], "relaxed_in": "r²SCAN+rVV10", "starting_structure": "a calculated one from the Materials Project"}, "ground_state": {"method": "r²SCAN+rVV10", "program": "dft", "energy_above_hull_meV_per_atom": 7, "band_gap_eV": 0.46, "band_gap_with_spin_orbit_eV": 0.36, "magnetic_order": "none"}, "notes_on_the_results": {"notes": ["The coupling changes the ground state's gap, and its direct gaps on average, by so little that the bands are taken not to be inverted by it.", "The remaining notes are on the crystal's structure and ground state.", "The ground state's band edges weren't searched for again with spin–orbit coupling, so its gap with that may be too wide."], "on_the_method": {"known_error": "In our tests on 27 semiconductors to which it gave under 1 eV, HSE06 missed the measured gap by 0.2 eV on average."}}, "run_times": {"this_property": ["HSE06 single point with band energies (20 atoms, 49 k-points, bands at 1 k-point): 92 s on 32 vCPUs (AMD EPYC).", "HSE06 single point with band energies (20 atoms, 16 k-points, bands at 1 k-point): 69 s on 16 vCPUs (AMD EPYC).", "HSE06+SOC single point (20 atoms, 16 k-points): 5.2 min on 32 vCPUs (AMD EPYC).", "Together these used 3.9 vCPU-hours."]}}